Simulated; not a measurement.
{"formula": "Sc5Pd2Au", "space_group": "I4/mcm", "property": "orbital make-up of the electronic states", "method": {"name": "r²SCAN, with Löwdin's projections of the states", "program": "our DFT code", "known_error": "In our tests on 61 crystals, our DFT code and VASP agreed within 0.05 eV on a centre and 1 point on a share nine times in ten, but another choice of orbitals often changes a share by 10 to 60% of itself, and typically moves a centre by 0.1 eV, or by 0.3 for an early metal's d and 0.7 for a metal's p."}, "notes": ["Our DFT code projects the states on free atoms' orbitals, made orthogonal by Löwdin's method, and our own script averages over energy, so counts and shares are approximate.", "A shell's centre is the mean energy of the middle 80% of its filled states, over all its element's atoms, and its marks are the means around their 10% and 90% points. Its count includes its share of the bonds, so a formally empty shell has one too.", "Energies are from the Fermi level, and states are counted down to −12 eV, or −17 for Sc 3d. A shell may have gaps between its marks, so its centre is a mean and needn't be a level. Weight in a distant band can pull a mark far out, and the centre too.", "Densities of states are of both spins, and are converged to about 5%, except beside narrow peaks and in dips. Those at the Fermi level are averaged over about 0.1 eV, so beside a steep edge they take in its tail.", "The rest of the states lies in shells that aren't named, such as most elements' outer s, or in no orbital, as between the atoms. Most metals' empty p shells aren't projected on, so their neighbours' counts and shares take in part of that weight.", "The d shell of Sc is wide enough to take in part of the neighbours' states, so its weight in the filled states and at the Fermi level can be too high.", "These states are calculated without spin–orbit coupling, which would split Au 5d."], "caution": "The crystal's structure or ground state is in some doubt; see the notes after the results.", "structure": {"cell": {"a": 7.239, "c": 12.362}, "sites": [["Sc", "4c", 0, 0, 0], ["Sc", "16l", 0.1592, 0.6592, 0.1478], ["Pd", "8h", 0.3632, 0.8632, 0], ["Au", "4a", 0, 0, 0.25]], "relaxed_in": "r²SCAN", "starting_structure": "a calculated one from the Alexandria database"}, "values": {"filled_shells": {"Sc 3d": {"electrons_per_atom": 1.8, "centre_eV": -1.78, "lower_mark_eV": -4.7, "upper_mark_eV": -0.2}, "Pd 4d": {"electrons_per_atom": 9.3, "centre_eV": -3.97, "lower_mark_eV": -4.8, "upper_mark_eV": -3.2}, "Au 5d": {"electrons_per_atom": 9.6, "centre_eV": -5.15, "lower_mark_eV": -5.3, "upper_mark_eV": -4.6}}, "states_at_the_fermi_level_per_eV_per_atom": 0.82, "mean_states_per_eV_per_atom_in_ranges_from_the_fermi_level": {"−1.5 to 0 eV": 0.63, "−0.3 to 0 eV": 0.8, "0 to 0.3 eV": 1.21, "0 to 1.5 eV": 1.38}, "shares_at_the_fermi_level_percent": {"Sc 3d": 76, "Pd 4d": 4, "Au 5d": 1, "the rest": 20}, "states_at_the_fermi_level_per_eV_per_atom_of_its_element": {"Sc 3d": 1.0, "Pd 4d": 0.12, "Au 5d": 0.071}}, "ground_state": {"method": "r²SCAN", "program": "our DFT code", "energy_above_hull_meV_per_atom": 58, "magnetic_order": "ferromagnetic", "kind_of_order_is_decided_in_this_method": false}, "notes_on_the_results": {"notes": ["Within 1.5 eV of the Fermi level the density of states, per eV and atom and averaged over about 0.1 eV, is highest (1.66) at +0.55 eV. Within 1.5 eV of the Fermi level it is lowest (0.34) at −1.35 eV.", "The remaining notes are on the crystal's structure and ground state.", "The magnetic order is undecided, since the lowest states are too close to rank with confidence. DFT often gives a metal weak moments that the real one lacks, so this one's may not be real."]}, "run_times": {"this_property": ["Our DFT code, r²SCAN single point with density of states (16 atoms, 6×6×6 k-mesh, 11×11×11 k-mesh for the density of states, spin-polarised): 2.5 min on 16 vCPUs (Intel Xeon)."]}}